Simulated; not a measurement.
{"formula": "Ta4CoC2", "space_group": "Cmcm", "property": "orbital make-up of the electronic states", "method": {"name": "r²SCAN, with Löwdin's projections of the states", "program": "our DFT code", "known_error": "In our tests on 61 crystals, our DFT code and VASP agreed within 0.05 eV on a centre and 1 point on a share nine times in ten, but another choice of orbitals often changes a share by 10 to 60% of itself, and typically moves a centre by 0.1 eV, or by 0.3 for an early metal's d and 0.7 for a metal's p."}, "notes": ["Our DFT code projects the states on free atoms' orbitals, made orthogonal by Löwdin's method, and our own script averages over energy, so counts and shares are approximate.", "A shell's centre is the mean energy of the middle 80% of its filled states, over all its element's atoms, and its marks are the means around their 10% and 90% points. Its count includes its share of the bonds, so a formally empty shell has one too.", "Energies are from the Fermi level, and states are counted down to −12 eV, or −17 for Ta 5d and C 2p. A shell may have gaps between its marks, so its centre is a mean and needn't be a level. Weight in a distant band can pull a mark far out, and the centre too.", "Densities of states are of both spins, and are converged to about 5%, except beside narrow peaks and in dips. Those at the Fermi level are averaged over about 0.1 eV, so beside a steep edge they take in its tail.", "The rest of the states lies in shells that aren't named, such as most elements' outer s, or in no orbital, as between the atoms. Most metals' empty p shells aren't projected on, so their neighbours' counts and shares take in part of that weight.", "These states are calculated without spin–orbit coupling, which would split Ta 5d.", "The remaining notes are on the crystal's structure and ground state.", "r²SCAN puts the magnetic metals Cr, Fe and Co too low in energy beside many of their compounds, so one that has been made can seem unstable, most of all where that element is among its competing phases.", "r²SCAN can give a metal moments that are too large, or that the real one lacks, and can choose the wrong order."], "values": {"filled_shells": {"Ta 5d": {"electrons_per_atom": 3.9, "centre_eV": -3.4, "lower_mark_eV": -7.8, "upper_mark_eV": -0.8}, "Co 3d": {"electrons_per_atom": 7.8, "centre_eV": -2.5, "lower_mark_eV": -3.8, "upper_mark_eV": -0.9}, "C 2p": {"electrons_per_atom": 3.3, "centre_eV": -4.81, "lower_mark_eV": -6.8, "upper_mark_eV": -2.5}}, "states_at_the_fermi_level_per_eV_per_atom": 0.52, "mean_states_per_eV_per_atom_in_ranges_from_the_fermi_level": {"−1.5 to 0 eV": 0.47, "−0.3 to 0 eV": 0.5, "0 to 0.3 eV": 0.46, "0 to 1.5 eV": 0.46}, "shares_at_the_fermi_level_percent": {"Ta 5d": 65, "Co 3d": 24, "C 2p": 5, "the rest": 6}, "states_at_the_fermi_level_per_eV_per_atom_of_its_element": {"Ta 5d": 0.59, "Co 3d": 0.86, "C 2p": 0.098}}, "structure": {"cell": {"a": 3.154, "b": 10.547, "c": 11.117}, "sites": [["Ta", "4a", 0, 0, 0], ["Ta", "4c", 0, 0.428, 0.25], ["Ta", "8f", 0, 0.2695, 0.6114], ["Co", "4c", 0, 0.109, 0.25], ["C", "8f", 0, 0.3642, 0.0622]], "relaxed_in": "r²SCAN", "starting_structure": "a calculated one from the Alexandria database"}, "ground_state": {"method": "r²SCAN", "program": "our DFT code", "energy_above_hull_meV_per_atom": 45, "magnetic_order": "antiferromagnetic"}, "notes_on_the_results": {"notes": ["Within 1.5 eV of the Fermi level the density of states, per eV and atom and averaged over about 0.1 eV, is highest (0.56) at −0.95 eV. Within 1.5 eV of the Fermi level it is lowest (0.38) at −0.60 eV."]}, "run_times": {"this_property": ["Our DFT code, r²SCAN single point with density of states (56 atoms, 80 k-points, 420-point k-mesh for the density of states, spin-polarised): 14 min on 16 vCPUs (AMD EPYC)."]}}